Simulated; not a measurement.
{"formula": "La6Co2Cu", "space_group": "Immm", "property": "Bader charges", "method": {"name": "r²SCAN, with Bader's analysis of the density", "program": "our DFT code", "known_error": "In our tests on over 100 crystals, our DFT code's and VASP's mean charges of an element differed by 0.01 e in the median, and by about 0.3 e at most, in perchlorates, where our DFT code's match a calculation with all the electrons."}, "notes": ["Sites are numbered by element in the order of the structure's list, and are given only where an element's atoms differ by 0.05 e or more.", "A Bader charge is not an oxidation state: in a salt it's usually smaller, and in an alloy it also counts how the atoms share the space.", "Our own script averages the atoms' charges, and gives any maximum of the density on a bond between two like atoms of a non-metal or metalloid to those atoms.", "Electrons between the atoms, as in an electride, count as an atom's unless the density has a maximum there.", "The remaining notes are on the crystal's structure and ground state.", "r²SCAN puts the magnetic metals Cr, Fe and Co too low in energy beside many of their compounds, so one that has been made can seem unstable, most of all where that element is among its competing phases."], "structure": {"cell": {"a": 9.307, "b": 10.183, "c": 10.425}, "sites": [["La", "8l", 0, 0.3006, 0.2067], ["La", "8m", 0.1945, 0, 0.1649], ["La", "8n", 0.3078, 0.3288, 0], ["Co", "4g", 0, 0.1735, 0], ["Co", "4i", 0, 0, 0.3572], ["Cu", "2b", 0, 0.5, 0.5], ["Cu", "2d", 0.5, 0, 0.5]], "relaxed_in": "r²SCAN", "starting_structure": "a calculated one from the Alexandria database"}, "values": {"mean_charges_e": {"La": 0.73, "Co": -1.45, "Cu": -1.49}, "charges_of_unlike_sites_e": {"La1": 0.54, "La2": 0.79, "La3": 0.86, "Co1": -1.39, "Co2": -1.5, "Cu1": -1.53, "Cu2": -1.44}, "mean_basin_volumes_Å3": {"La": 28.6, "Co": 22.0, "Cu": 31.3}}, "ground_state": {"method": "r²SCAN", "program": "our DFT code", "energy_above_hull_meV_per_atom": 52, "magnetic_order": "none"}, "run_times": {"this_property": ["Our DFT code, r²SCAN single point with Bader charges (18 atoms, 192 k-points): 59 s on 16 vCPUs (Intel Xeon)."]}}